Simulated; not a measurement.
{"material": "amorphous Si₃₇Te₆₃", "nominal_atomic_percent": {"Si": 37.0, "Te": 63.0}, "how_its_cells_were_made": "A learned potential (a NEP) cooled 6 melts of about 100 atoms (starting temperature 1200 K) at 0.7 K/ps, under 0.3 GPa, and another, PET-MAD, annealed them. VASP, in r²SCAN+rVV10 without spin, then relaxed each glass's atoms and volume at 0 K. The melts were cooled under a load, which was chosen to bring six trial glasses near their measured densities. So fast a quench leaves more disorder than a real glass has, and the composition may really crystallise or unmix.", "cells": 6, "density": {"method": "The volume that VASP's r²SCAN+rVV10 gave after the learned potential's quench.", "known_error": "It was about 4% under the measured density in 32 chalcogenide glasses and films.", "g_per_cm3": 4.31}, "thermal_conductivity": {"method": "Calculated by the harmonic theory of Allen and Feldman, in r²SCAN+rVV10 without spin, by our plane-wave PAW DFT code. That relaxed each cell's atoms again at its volume, to 0.003 eV/Å, and found its force constants by perturbation theory, at 300 eV and Γ. They were interpolated to 4×4×4 wavevectors, with the long-ranged forces of the Born charges. Those forces are left out in cells 4 and 5, where the filled and empty levels at that k-point, which may be a defect's, lie within 0.5 eV, and the levels there are smeared by 0.05 eV. A mode's diffusivity sums its couplings to the others by the heat flux, and we gave that sum's delta function a Gaussian's standard deviation of 0.35 to 0.36 meV, which is four spacings of the lower half of the modes. The modes have Bose–Einstein statistics, and the structure is frozen at every temperature. Anharmonicity, the long free paths of sound waves, any electrons' heat and a film's interfaces are left out.", "known_error": "It usually reads low, and it failed its check on changes. For about 35 chalcogenide glasses and films at room temperature, it gave a median of about 0.75 of the measured value, and 0.6 to 1.15 for eight in ten. Most bulk selenides read about 0.7, as did Ge₂Sb₂Te₅, the best-measured film, while one laboratory's films and two Te-rich glasses mostly read high. It followed the changes among bulk Ge–Ga–Se glasses, but among like tellurides it did worse than assuming none. Other temperatures are unchecked, and many such glasses soften or crystallise below 600 K.", "numerical_tests": "In tests on about ten chalcogenide cells, another k-point moved the value at 300 K by up to 4%, and the recommended 500 eV by about 1% at most. Leaving out the Born charges' forces lowered it by 2 to 6%. VASP's force constants, with our own sum, gave 7% more in one cell. Twice the atoms moved GeSe₂'s by −1 ± 3%.", "at_300_k_w_per_m_k": 0.122, "its_standard_error_over_the_cells": 0.004, "by_cell_at_300_k_w_per_m_k": {"1": 0.11, "2": 0.123, "3": 0.119, "4": 0.138, "5": 0.117, "6": 0.123}, "thermal_diffusivity_at_300_k_mm2_per_s": 0.112, "by_temperature_w_per_m_k": {"100 K": 0.107, "150 K": 0.114, "200 K": 0.118, "250 K": 0.12, "300 K": 0.122, "400 K": 0.123, "500 K": 0.124, "600 K": 0.125}}, "minimum_thermal_conductivity": {"method": "Cahill and Pohl's formula, for comparison, with the speeds of sound from Voigt's averages of VASP's r²SCAN+rVV10 elastic constants. For those a learned potential proposed how the ions follow a strain.", "known_error": "It reads high. For about 35 chalcogenides, the value at 300 K was a median 1.3 times the measured one, and 1.1 to 2.1 for eight in ten. Such cells' Young's moduli average about 14% under the measured ones, so the speeds are probably a little low.", "longitudinal_and_transverse_speeds_km_per_s": [2.36, 1.32], "at_300_k_w_per_m_k": 0.26, "at_high_temperature_w_per_m_k": 0.26}, "thermodynamics": {"method": "Our harmonic sums over the same r²SCAN+rVV10 modes of our DFT code, at constant volume.", "known_error": "They weren't checked against measurements. They leave out anharmonicity, expansion, the glass transition and the configurational entropy.", "heat_capacity_j_per_g_k": {"100 K": 0.175, "150 K": 0.209, "200 K": 0.231, "250 K": 0.244, "300 K": 0.252, "400 K": 0.261, "500 K": 0.266, "600 K": 0.268}, "vibrational_entropy_at_300_k_j_per_k_and_mole_of_atoms": 39.8, "zero_point_energy_mev_per_atom": 32.6}, "vibrations": {"method": "Our sums over the same harmonic r²SCAN+rVV10 modes and Allen–Feldman diffusivities of our DFT code, with the cells pooled. A participation ratio is 1 where all atoms share a mode's energy equally.", "known_error": "They weren't checked against measurements. In four cells of various glasses, VASP's wavenumbers agreed within about 5 cm⁻¹ (root mean square). So small a cell describes the lowest band poorly, and overstates a localised mode's participation ratio.", "columns": ["per cent of the modes", "their mean diffusivity in mm²/s", "per cent of the conductivity at 300 K", "their mean participation ratio at Γ", "per cent of the infrared intensity at Γ, by the Born charges of cells 1, 2, 3 and 6"], "by_wavenumber_per_cm": {"0 to 50": [17.8, 0.278, 48.1, 0.31, 1.7], "50 to 100": [29.2, 0.131, 36.7, 0.35, 4.9], "100 to 150": [13.8, 0.04, 5.2, 0.2, 3.7], "150 to 200": [3.5, 0.006, 0.2, 0.06, 3.5], "200 to 250": [3.2, 0.006, 0.2, 0.07, 5.8], "250 to 300": [3.9, 0.011, 0.4, 0.06, 14.6], "300 to 350": [11.1, 0.056, 4.9, 0.12, 43.8], "350 to 400": [11.4, 0.048, 4.1, 0.12, 18.0], "400 to 450": [2.6, 0.004, 0.1, 0.04, 2.7], "450 to 500": [3.2, 0.003, 0.1, 0.03, 1.2], "500 to 550": [0.3, 0.0, 0.0, 0.03, 0.1]}}, "dielectric_response": {"method": "Perturbation theory in r²SCAN+rVV10 by our DFT code, on one shifted k-point, with the ions' part from the harmonic modes at Γ. One soft mode can dominate that part in a cell, so these are medians over cells 1, 2, 3 and 6.", "known_error": "These weren't checked against measurements, and defect levels in a quenched cell's gap can inflate them. In 99 chalcogenide cells the electronic constant was a median 6% above that of a method in VASP, and the static one 9%. In cells 2 and 3, the program warned that the k-points may be too few for this response.", "electronic_dielectric_constant": 8.87, "static_dielectric_constant": 12.6, "mean_born_charges_e": {"Si": 1.5, "Te": -0.88}}, "run_times": ["r²SCAN+rVV10 relaxation, perturbation theory with a field and Allen–Feldman sums in our DFT code, 4 runs (100 atoms): 942 to 3,184 s each on 16 vCPUs (AMD EPYC, Intel Xeon).", "r²SCAN+rVV10 relaxation, perturbation theory and Allen–Feldman sums in our DFT code, 2 runs (100 atoms): 849 to 1,038 s each on 16 vCPUs (AMD EPYC)."]}